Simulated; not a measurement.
{"formula": "MoB", "space_group": "I4_1/amd", "property": "dilute substitutional solute", "of": {"solute": "Si"}, "method": {"name": "r²SCAN supercell, relaxed in a fixed cell and corrected for its strain", "program": "dft", "known_error": "In pure non-magnetic metals, plain r²SCAN missed 22 measured heats of solution by 0.13 eV on average and up to 0.5, 32 changes of volume by 0.6 Å³ and up to 3.8, with transition metals' the worst, and 18 bindings with a vacancy by 0.07 eV and up to 0.2, and all three heats at saturation were 0.3 to 0.7 eV too high; no compound was checked."}, "notes": ["One atom of Si took the place of one of B or Mo in a supercell of 72 atoms that repeats every 9.3 Å, and the atoms were relaxed in the fixed cell. Each of two unlike sites was calculated.", "No site between the atoms was calculated. Each relaxation kept its starting symmetry, so a lower form with less would have been missed. Zero-point motion and the entropy of vibrations are left out."], "caution": "Some of these results are doubtful; see the notes after them.", "values": {"replaces": "B", "heat_of_solution_from_its_element_eV": 0.8, "chemical_potential_of_the_replaced_atom_for_that_heat_from_its_element_eV": -1.05, "heat_of_solution_at_saturation_eV": 1.66, "change_of_volume_Å3_per_solute_atom": 7.6}, "structure": {"origin_choice": 2, "cell": {"a": 3.115, "c": 16.963}, "sites": [["Mo", "8e", 0, 0.25, 0.0718], ["B", "8e", 0, 0.25, 0.2196]], "relaxed_in": "r²SCAN", "starting_structure": "a measured one from the Crystallography Open Database"}, "ground_state": {"method": "r²SCAN", "program": "dft", "energy_above_hull_meV_per_atom": 0, "magnetic_order": "none"}, "notes_on_the_results": {"notes": ["Its heat of solution on B is 0.80 eV, counted from Si (space group Fd-3m). That is for the growth of the host that favours the solute most, with a chemical potential, counted from the element at 0 K, of −1.05 eV for B, in equilibrium with elemental Mo. It would be 2.40 eV on Mo, in the growth that favours each. So those differences aren't site preferences. In a growth in which the host is poorest in B, the Si prefers the site of B to that of Mo by 2.35 eV. In a growth in which the host is poorest in Mo, the Si prefers the site of B to that of Mo by 0.85 eV. At saturation the heat on B is 1.66 eV, with chemical potentials, counted from the elements at 0 K, of −0.55 eV for Si and −0.74 eV for B, in equilibrium with solid MoSi₂ from the Materials Project and solid Mo₅Si₃ from the Materials Project. The higher that is, the less dissolves.", "Relaxing moves the nearest atoms: 2 B by 0.11 Å outwards on average. By the cell's stress and the host's bulk modulus, each atom of Si would swell the crystal by 7.6 Å³, or 74% of a mean atom's volume. For the fixed cell's strain, 0.05 eV has been taken off its energy there. For so large a misfit, larger cells changed the heats by up to 0.2 eV in our tests. No moment was put on the solute."]}, "run_times": {"this_property": ["Choice of a supercell: 3 s on 16 vCPUs (AMD EPYC).", "r²SCAN single point, 7 runs: from 25 s (8 atoms, 1,800 k-points) to 2.2 min (72 atoms, 200 k-points) on 16 vCPUs (AMD EPYC), summing to 7.5 min.", "r²SCAN relaxation in a fixed cell, 4 runs (72 atoms, 3×3×3 k-mesh): from 46 s (4 steps) to 52 s (6 steps) on 16 vCPUs (AMD EPYC), summing to 3.2 min.", "Together these used 2.9 vCPU-hours.", "Its runs, timed or not, include those on the perfect crystal, but not any shared ones behind its elements' energies and its competing phases."]}}